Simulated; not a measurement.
{"series": "the step the O vacancy + H₂ → 2 H on its cations, at the O vacancy of amorphous In₃GaZn₂O₈ in a stack of amorphous HfO₂ on amorphous In₃GaZn₂O₈, by its depth at interface 1, amorphous In₃GaZn₂O₈ under amorphous HfO₂", "what_changes": "its depth, and with it the local bonds and strain, which differ from site to site", "about": "These values are gathered from the members' own records, and the series may have further members that aren't given here. A pair of members is compared in the methods that have both. The methods disagree on it if two put it in opposite orders, each by more than any stated margin, and it's otherwise too close to tell if one is within that margin. Signs are counted likewise. A percentage is null where the mean size is within the margin. Agreement between methods doesn't show that they're right.", "quantities": [{"quantity": "the barrier from the start, in eV", "methods_and_checks": ["Plane-wave PAW DFT, with waves that fade out about a cutoff of 510 eV and end at 561, the one k-point (¼, ¼, ¼) and 0.01 eV of Gaussian smearing. A learned potential proposed each route, and r²SCAN and HSE06 each relaxed its ends and its elastic band, unless a member's note says otherwise. The other hybrids are single points on HSE06's path, and the other functionals on r²SCAN's. Each member has its own lowest route, so the partner atoms can differ, as well as what the series changes. A route has a start and an end. Each is this route's own local minimum, with the reactants or the products side by side, and their lowest form can lie well under it. A site alone was relaxed once from the clean stack's structure, with no search for lower forms. Against 10 measured activation energies of H₂'s reaction with dangling bonds and of the H's loss, with zero-point terms, HSE06 was 0.35 eV off on average (16% of their size). That missed our marks, but beat predicting no change between like cases. The others' mean misses were: HISS 0.36 eV (17%), r²SCAN 0.39 eV (18%). At the Si and Ge of a channel, its barriers counted from H₂ in the gas were on average 0.33 eV too low (21%), and its energies to free an H atom 0.48 eV too high (18%). Some of the measured barriers count from H₂ dissolved in the oxide, which could move that first error by 0.1 eV (6%) either way. Those are all in Si, SiGe, SiC or SiO₂, and no other material's, passivant's or step's energy was checked."], "members": [{"member": "at a depth of 0.5 Å (O257, which was bonded to one Ga, one Hf and one Zn)", "HSE06": 1.01, "HISS": 1.06, "r²SCAN": 1.01, "r²SCAN+rVV10": 1.01, "RPBE": 1.1}, {"member": "at a depth of 1.2 Å (O213, which was bonded to two In and one Hf)", "note": "The two paths differ in whether In15–O250 changes, so some of the functionals' spread may come from that.", "HSE06": 1.08, "HISS": 1.0, "r²SCAN": 1.17, "r²SCAN+rVV10": 1.19, "RPBE": 1.45}, {"member": "at a depth of 2.9 Å (O227, which was bonded to two Ga and two In)", "note": "In r²SCAN another route's start, with the reactants placed otherwise, lies 0.18 eV under this one's, so the barrier from there is that much higher. The two paths differ in whether Zn42–O112 changes, so some of the functionals' spread may come from that.", "HSE06": 1.18, "HISS": 1.17, "r²SCAN": 1.11, "r²SCAN+rVV10": 1.11, "RPBE": 1.23}], "agreement": {"margin": 0.05, "all methods": {"on_each_member's_sign": {"agree": 3, "disagree": 0}, "on_each_pair's_order": {"agree": 1, "disagree": 2}}, "HISS against HSE06": {"on_each_member's_sign": {"agree": 3, "disagree": 0}, "on_each_pair's_order": {"agree": 2, "disagree": 1}, "mean_difference": -0.0133, "mean_absolute_difference_as_percent_of_the_mean_size": 4.3, "mean_absolute_difference_in_changes_between_members_as_percent_of_their_mean_size": 76.5}, "r²SCAN against HSE06": {"on_each_member's_sign": {"agree": 3, "disagree": 0}, "on_each_pair's_order": {"agree": 2, "disagree": 1}, "mean_difference": 0.00667, "mean_absolute_difference_as_percent_of_the_mean_size": 4.9, "mean_absolute_difference_in_changes_between_members_as_percent_of_their_mean_size": 94.1}, "r²SCAN+rVV10 against HSE06": {"on_each_member's_sign": {"agree": 3, "disagree": 0}, "on_each_pair's_order": {"agree": 2, "disagree": 1}, "mean_difference": 0.0133, "mean_absolute_difference_as_percent_of_the_mean_size": 5.5, "mean_absolute_difference_in_changes_between_members_as_percent_of_their_mean_size": 105.9}, "RPBE against HSE06": {"on_each_member's_sign": {"agree": 3, "disagree": 0}, "on_each_pair's_order": {"agree": 2, "disagree": 1}, "mean_difference": 0.17, "mean_absolute_difference_as_percent_of_the_mean_size": 15.6, "mean_absolute_difference_in_changes_between_members_as_percent_of_their_mean_size": 188.2}}}, {"quantity": "the reverse barrier, in eV", "methods_and_checks": ["Plane-wave PAW DFT, with waves that fade out about a cutoff of 510 eV and end at 561, the one k-point (¼, ¼, ¼) and 0.01 eV of Gaussian smearing. A learned potential proposed each route, and r²SCAN and HSE06 each relaxed its ends and its elastic band, unless a member's note says otherwise. The other hybrids are single points on HSE06's path, and the other functionals on r²SCAN's. Each member has its own lowest route, so the partner atoms can differ, as well as what the series changes. A route has a start and an end. Each is this route's own local minimum, with the reactants or the products side by side, and their lowest form can lie well under it. A site alone was relaxed once from the clean stack's structure, with no search for lower forms. Against 10 measured activation energies of H₂'s reaction with dangling bonds and of the H's loss, with zero-point terms, HSE06 was 0.35 eV off on average (16% of their size). That missed our marks, but beat predicting no change between like cases. The others' mean misses were: HISS 0.36 eV (17%), r²SCAN 0.39 eV (18%). At the Si and Ge of a channel, its barriers counted from H₂ in the gas were on average 0.33 eV too low (21%), and its energies to free an H atom 0.48 eV too high (18%). Some of the measured barriers count from H₂ dissolved in the oxide, which could move that first error by 0.1 eV (6%) either way. Those are all in Si, SiGe, SiC or SiO₂, and no other material's, passivant's or step's energy was checked."]}, {"quantity": "the reaction energy, in eV", "methods_and_checks": ["Plane-wave PAW DFT, with waves that fade out about a cutoff of 510 eV and end at 561, the one k-point (¼, ¼, ¼) and 0.01 eV of Gaussian smearing. A learned potential proposed each route, and r²SCAN and HSE06 each relaxed its ends and its elastic band, unless a member's note says otherwise. The other hybrids are single points on HSE06's path, and the other functionals on r²SCAN's. Each member has its own lowest route, so the partner atoms can differ, as well as what the series changes. A route has a start and an end. Each is this route's own local minimum, with the reactants or the products side by side, and their lowest form can lie well under it. A site alone was relaxed once from the clean stack's structure, with no search for lower forms. Against 10 measured activation energies of H₂'s reaction with dangling bonds and of the H's loss, with zero-point terms, HSE06 was 0.35 eV off on average (16% of their size). That missed our marks, but beat predicting no change between like cases. The others' mean misses were: HISS 0.36 eV (17%), r²SCAN 0.39 eV (18%). At the Si and Ge of a channel, its barriers counted from H₂ in the gas were on average 0.33 eV too low (21%), and its energies to free an H atom 0.48 eV too high (18%). Some of the measured barriers count from H₂ dissolved in the oxide, which could move that first error by 0.1 eV (6%) either way. Those are all in Si, SiGe, SiC or SiO₂, and no other material's, passivant's or step's energy was checked."], "members": [{"member": "at a depth of 0.5 Å (O257, which was bonded to one Ga, one Hf and one Zn)", "HSE06": 0.0, "HISS": -0.16, "r²SCAN": 0.05, "r²SCAN+rVV10": 0.07, "RPBE": 0.33}, {"member": "at a depth of 1.2 Å (O213, which was bonded to two In and one Hf)", "note": "The two paths differ in whether In15–O250 changes, so some of the functionals' spread may come from that.", "HSE06": -0.45, "HISS": -0.67, "r²SCAN": -0.39, "r²SCAN+rVV10": -0.36, "RPBE": -0.01}, {"member": "at a depth of 2.9 Å (O227, which was bonded to two Ga and two In)", "note": "In r²SCAN another route's start, with the reactants placed otherwise, lies 0.18 eV under this one's, so the barrier from there is that much higher. The two paths differ in whether Zn42–O112 changes, so some of the functionals' spread may come from that.", "HSE06": -0.06, "HISS": -0.26, "r²SCAN": -0.04, "r²SCAN+rVV10": -0.03, "RPBE": 0.23}], "agreement": {"margin": 0.05, "all methods": {"on_each_member's_sign": {"agree": 0, "disagree": 2, "too_close_to_tell": 1}, "on_each_pair's_order": {"agree": 3, "disagree": 0}}, "HISS against HSE06": {"on_each_member's_sign": {"agree": 2, "disagree": 0, "too_close_to_tell": 1}, "on_each_pair's_order": {"agree": 3, "disagree": 0}, "mean_difference": -0.193, "mean_absolute_difference_as_percent_of_the_mean_size": 113.7, "mean_absolute_difference_in_changes_between_members_as_percent_of_their_mean_size": 13.3}, "r²SCAN against HSE06": {"on_each_member's_sign": {"agree": 1, "disagree": 0, "too_close_to_tell": 2}, "on_each_pair's_order": {"agree": 3, "disagree": 0}, "mean_difference": 0.0433, "mean_absolute_difference_as_percent_of_the_mean_size": 25.5, "mean_absolute_difference_in_changes_between_members_as_percent_of_their_mean_size": 8.9}, "r²SCAN+rVV10 against HSE06": {"on_each_member's_sign": {"agree": 1, "disagree": 0, "too_close_to_tell": 2}, "on_each_pair's_order": {"agree": 3, "disagree": 0}, "mean_difference": 0.0633, "mean_absolute_difference_as_percent_of_the_mean_size": 37.3, "mean_absolute_difference_in_changes_between_members_as_percent_of_their_mean_size": 13.3}, "RPBE against HSE06": {"on_each_member's_sign": {"agree": 0, "disagree": 1, "too_close_to_tell": 2}, "on_each_pair's_order": {"agree": 3, "disagree": 0}, "mean_difference": 0.353, "mean_absolute_difference_as_percent_of_the_mean_size": 207.8, "mean_absolute_difference_in_changes_between_members_as_percent_of_their_mean_size": 33.3}}}, {"quantity": "the top's height over the separated reactants, with the site neutral, any molecule in the gas and any carrier at the band edge of amorphous In₃GaZn₂O₈, in eV", "methods_and_checks": ["Plane-wave PAW DFT, with waves that fade out about a cutoff of 510 eV and end at 561, the one k-point (¼, ¼, ¼) and 0.01 eV of Gaussian smearing. A learned potential proposed each route, and r²SCAN and HSE06 each relaxed its ends and its elastic band, unless a member's note says otherwise. The other hybrids are single points on HSE06's path, and the other functionals on r²SCAN's. Each member has its own lowest route, so the partner atoms can differ, as well as what the series changes. A route has a start and an end. Each is this route's own local minimum, with the reactants or the products side by side, and their lowest form can lie well under it. A site alone was relaxed once from the clean stack's structure, with no search for lower forms. Against 10 measured activation energies of H₂'s reaction with dangling bonds and of the H's loss, with zero-point terms, HSE06 was 0.35 eV off on average (16% of their size). That missed our marks, but beat predicting no change between like cases. The others' mean misses were: HISS 0.36 eV (17%), r²SCAN 0.39 eV (18%). At the Si and Ge of a channel, its barriers counted from H₂ in the gas were on average 0.33 eV too low (21%), and its energies to free an H atom 0.48 eV too high (18%). Some of the measured barriers count from H₂ dissolved in the oxide, which could move that first error by 0.1 eV (6%) either way. Those are all in Si, SiGe, SiC or SiO₂, and no other material's, passivant's or step's energy was checked."], "members": [{"member": "at a depth of 0.5 Å (O257, which was bonded to one Ga, one Hf and one Zn)", "HSE06": 1.46, "HISS": 1.46, "r²SCAN": 1.34, "r²SCAN+rVV10": 1.21, "RPBE": 1.88}, {"member": "at a depth of 1.2 Å (O213, which was bonded to two In and one Hf)", "note": "The two paths differ in whether In15–O250 changes, so some of the functionals' spread may come from that.", "HSE06": 1.49, "HISS": 1.32, "r²SCAN": 1.48, "r²SCAN+rVV10": 1.36, "RPBE": 2.22}, {"member": "at a depth of 2.9 Å (O227, which was bonded to two Ga and two In)", "note": "In r²SCAN another route's start, with the reactants placed otherwise, lies 0.18 eV under this one's, so the barrier from there is that much higher. The two paths differ in whether Zn42–O112 changes, so some of the functionals' spread may come from that.", "HSE06": 2.21, "HISS": 2.13, "r²SCAN": 2.06, "r²SCAN+rVV10": 1.94, "RPBE": 2.62}], "agreement": {"margin": 0.05, "all methods": {"on_each_member's_sign": {"agree": 3, "disagree": 0}, "on_each_pair's_order": {"agree": 2, "disagree": 1}}, "HISS against HSE06": {"on_each_member's_sign": {"agree": 3, "disagree": 0}, "on_each_pair's_order": {"agree": 2, "disagree": 0, "too_close_to_tell": 1}, "mean_difference": -0.0833, "mean_absolute_difference_as_percent_of_the_mean_size": 4.8, "mean_absolute_difference_in_changes_between_members_as_percent_of_their_mean_size": 22.7}, "r²SCAN against HSE06": {"on_each_member's_sign": {"agree": 3, "disagree": 0}, "on_each_pair's_order": {"agree": 2, "disagree": 0, "too_close_to_tell": 1}, "mean_difference": -0.0933, "mean_absolute_difference_as_percent_of_the_mean_size": 5.4, "mean_absolute_difference_in_changes_between_members_as_percent_of_their_mean_size": 18.7}, "r²SCAN+rVV10 against HSE06": {"on_each_member's_sign": {"agree": 3, "disagree": 0}, "on_each_pair's_order": {"agree": 2, "disagree": 0, "too_close_to_tell": 1}, "mean_difference": -0.217, "mean_absolute_difference_as_percent_of_the_mean_size": 12.6, "mean_absolute_difference_in_changes_between_members_as_percent_of_their_mean_size": 18.7}, "RPBE against HSE06": {"on_each_member's_sign": {"agree": 3, "disagree": 0}, "on_each_pair's_order": {"agree": 2, "disagree": 0, "too_close_to_tell": 1}, "mean_difference": 0.52, "mean_absolute_difference_as_percent_of_the_mean_size": 30.2, "mean_absolute_difference_in_changes_between_members_as_percent_of_their_mean_size": 42.7}}}]}